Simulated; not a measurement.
{"formula": "Zn8TeSe7", "space_group": "F-43m", "property": "point defect", "of": {"defect": "Te on Zn's site", "site": ["Zn", "16e", 0.6247, 0.6247, 0.6247]}, "method": {"name": "r²SCAN supercell at one k-point, searched from several starting structures in PBEsol, corrected for its size, and set against HSE06's band edges, with the energies of the states that are stable or nearly so from a larger supercell of 128 atoms", "program": "VASP 6.6.1, with our DFT code for the band edges and the permittivity, and pydefect 0.10.1 for the correction", "known_error": "This sort of defect wasn't checked systematically, but donors' levels deeper than 0.1 eV were 0.4 eV from measured ones on average, and anion vacancies' 0.6 eV; formation energies were 0.5 eV off for Schottky and Frenkel pairs, nearly all in halides, and a like calculation of neutral oxygen vacancies was 0.8 eV off; those tests had no larger supercell."}, "notes": ["The remaining notes are on the crystal's structure and ground state.", "The gap in r²SCAN is typically 20 to 30% too narrow, by our tests.", "With spin–orbit coupling a gap in r²SCAN is usually too narrow, so it needn't be nearer the real one than the gap without."], "caution": "Some of these results are doubtful; see the notes after them.", "values": {"host_band_gap_eV": 2.12, "stable_charges": [2, 1, 0, -1, -2], "further_charges_may_be_stable": true, "transition_levels": [{"charges": "+2/+1", "above_valence_band_eV": 0.21, "below_conduction_band_eV": 1.91}, {"charges": "+1/0", "above_valence_band_eV": 0.65, "below_conduction_band_eV": 1.47}, {"charges": "0/-1", "above_valence_band_eV": 1.79, "below_conduction_band_eV": 0.33}, {"charges": "-1/-2", "above_valence_band_eV": 2.1, "below_conduction_band_eV": 0.03}], "formation_energy_with_fermi_level_at_valence_band_top_eV": {"+2": 1.42, "+1": 1.63, "0": 2.29, "-1": 4.08, "-2": 6.18}, "formation_energy_with_fermi_level_in_mid_gap_eV": 2.29, "growth_for_these_energies": {"favours_the_defect": "most", "chemical_potentials_from_elements_at_0_K_eV": {"Te": 0.0, "Zn": -1.14}, "in_equilibrium_with": ["the phases into which the crystal would decompose, in its place", "elemental Te", "solid ZnSe from the Materials Project"]}, "opposite_growth": {"chemical_potentials_from_elements_at_0_K_eV": {"Te": -1.14, "Zn": 0.0}, "in_equilibrium_with": ["the phases into which the crystal would decompose, in its place", "elemental Zn", "solid ZnSe from the Materials Project"], "adds_to_formation_energy_eV": 2.27}, "unpaired_electrons": {"+2": 0, "+1": 1, "0": 0, "-1": 1, "-2": 0}, "capture_of_a_carrier": {"charge_before": 1, "captures": "electron", "zero_phonon_line_eV": 1.47, "relaxation_energy_eV": 0.36, "mean_phonon_energy_meV": 19, "huang_rhys_factor": null, "classical_barrier_to_nonradiative_capture_eV": 0.86, "emission_peak_if_radiative_eV": 1.11, "emission_width_at_300_K_eV": 0.33}}, "structure": {"cell": {"a": 11.449}, "sites": [["Zn", "16e", 0.1299, 0.1299, 0.1299], ["Zn", "16e", 0.6247, 0.6247, 0.6247], ["Te", "4a", 0, 0, 0], ["Se", "4b", 0.5, 0.5, 0.5], ["Se", "24g", 0.5005, 0.25, 0.25]], "relaxed_in": "r²SCAN", "starting_structure": "an ordered model of a disordered alloy, made by putting other elements into a structure from the Materials Project or the Crystallography Open Database and relaxing it with the learned potential PET-OMat"}, "ground_state": {"method": "r²SCAN", "program": "our DFT code", "energy_above_hull_meV_per_atom": 13, "magnetic_order": "none"}, "notes_on_the_results": {"notes": ["Charges from +4 to −2 were calculated, in a supercell of 64 atoms whose images lie 11.4 Å apart. There, at one mean-value k-point, away from Γ, VASP relaxed 52 defect structures with PBEsol, and then, with r²SCAN, the best at each charge that the defect held. A relaxation stops, often at its first step in the second functional, once it is predicted to gain under 4 meV more in the first or 8 meV in the second, and that gain is counted. One that runs out of steps may have up to 50 meV left. The size correction (after Kumagai and Oba) uses a static permittivity of 9.7. Each of two sites of Zn had its own search through the charges. The numbers here are for the site Zn2, on which the defect costs least in r²SCAN, to within 0.05 eV, at a charge of 0.", "Aligned by the mean electrostatic potential, HSE06's valence-band top lies 0.31 eV below r²SCAN's, and its conduction-band bottom 0.22 eV above r²SCAN's, whose gap is 1.60 eV with the supercell's settings. These values leave out spin–orbit coupling, which narrows the ground state's gap by 0.16 eV. Unless it is said below, a deep level stays put while those edges move, so its depth changes by that edge's shift.", "With r²SCAN, VASP also relaxed the states that are stable or nearly so in a larger supercell, of 128 atoms whose images lie 16.2 Å apart, and corrected them likewise. That changed their energies by +0.03 eV at +2, +0.07 eV at +1, −0.01 eV at 0, +0.15 eV at −1 and +0.38 eV at −2. The results include those changes, while the structures, the relaxation that follows a capture and any other state's energy are the first cell's. Counting from the valence-band top, the first cell alone gave (+2/+1) at 0.17 eV; (+1/0) at 0.74 eV; (0/−1) at 1.63 eV; (−1/−2) at 1.86 eV. A still larger cell might move (0/−1) and (−1/−2) by up to as much again, either way.", "At a charge of +2, it has 4 Se at 2.67 to 2.76 Å, where Zn had 4 Se at 2.48 Å. At a charge of +1, with one unpaired electron and 80% of the atoms' spin on one Te and one Se, it has 4 Se at 2.71 to 3.19 Å, where Zn had 4 Se at 2.48 Å, and lies 0.7 Å off the site. At a charge of 0, it has 3 Se at 2.69 to 2.73 Å, where Zn had 4 Se at 2.48 Å, and lies 0.9 Å off the site. At a charge of −1, with one unpaired electron and 61% of the atoms' spin on one Te, it has 3 Se at 2.70 to 3.19 Å and 1 Zn at 3.29 Å, where Zn had 4 Se at 2.48 Å, and lies 1.2 Å off the site. At a charge of −2, it has 2 Se at 2.65 to 2.86 Å and 2 Zn at 2.71 Å, where Zn had 4 Se at 2.48 Å, and lies 1.5 Å off the site, and one Se atom has moved 1.3 Å away from the defect's site.", "These energies put the crystal 13 meV per atom above its competing phases of other formulas, which is within the functional's error, so it is taken as level with them, which narrows the chemical potentials' range or fixes them.", "At a charge of +1 the defect can capture an electron from the conduction-band bottom, which frees 1.47 eV. The atoms then move, by 14.6 amu^½ Å in mass-weighted distance, and give 0.36 eV to phonons, so the emission peaks at 1.11 eV. Of that relaxation, 0.07 eV is the correction for the cell's size, mostly for the ions' polarisation beyond it. The motion and its forces are only those within the cell. By the forces that set off that motion, the phonons' mean energy is 19 meV, and so the Huang–Rhys factor is 19. That makes the band 0.19 eV wide at half its height in the cold, and 0.33 eV at 300 K. The two states' parabolas cross 0.86 eV up, which is the classical barrier to capture without light. Any error in HSE06's gap passes into these energies. Stiff modes rule the phonons' mean energy, and far softer ones the atoms' motion, so that Huang–Rhys factor can't be trusted. In our tests in GaN, this method's emission peaks were 0.15 to 0.9 eV too low.", "That near the valence-band top, and at so high a charge, (+2/+1) may not lie in the gap at all, given the error of the correction for the cell's size. That near the conduction-band bottom, and at so high a charge, (−1/−2) may not lie in the gap at all, given the error of the correction for the cell's size.", "The levels on the other site are only for information, and are from r²SCAN's energies in the first supercell, counted from HSE06's valence-band top. On Zn1 it costs 0.09 eV more in mid-gap, and has (+2/+1) at 0.44 eV; (+1/0) at 0.83 eV; (0/−1) at 1.74 eV; (−1/−2) at 1.84 eV.", "A separate search, for the crystal's doping limits, found this defect lower in the first supercell, with a formation energy at the valence-band top of 1.11 eV at a charge of +2, though perhaps on another site. So a stable charge or a level may be missing or wrong here.", "The level (+2/+1) lies inside r²SCAN's own valence band, and would leave the gap if it moved with that edge to HSE06's. The level (−1/−2) lies inside r²SCAN's own conduction band, and would leave the gap if it moved with that edge to HSE06's. Only the nearest neighbours are listed, so longer bonds may be left out. An element's sites are numbered in the order in which the structure lists them."]}, "run_times": {"this_property": ["Our DFT code, r²SCAN single point (16 atoms, 3×3×3 k-mesh): 9 s on 4 vCPUs (Intel Xeon 6975P-C).", "Our DFT code, HSE06 single point with band energies (16 atoms, 3×3×3 k-mesh, bands at 1 k-point): 46 s on 16 vCPUs (AMD EPYC).", "Our DFT code, r²SCAN single point with band energies (16 atoms, 4×4×4 k-mesh, bands at 4 k-points): 11 s on 4 vCPUs (AMD EPYC).", "Our DFT code, r²SCAN DFPT Γ-point phonons, permittivity and Born charges with their ground state (16 atoms, 4×4×4 k-mesh, 4×4×4 k-mesh for the density and further k-points of its own for the field's response): 81 s on 16 vCPUs (AMD EPYC).", "pydefect, finite-size charge corrections, 53 runs: 1 to 3 s each on 4 vCPUs, summing to 2.0 min.", "Its runs, timed or not, include those on the perfect crystal, and any on an element, but not those behind its hull of competing phases."]}}